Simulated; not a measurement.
{"formula": "C2H2N8O3Pb", "space_group": "C2/c", "property": "orbital make-up of the electronic states", "method": {"name": "r²SCAN+rVV10, with Löwdin's projections of the states", "program": "our DFT code", "known_error": "In our tests on 61 crystals, our DFT code and VASP agreed within 0.05 eV on a centre and 1 point on a share nine times in ten, but another choice of orbitals often changes a share by 10 to 60% of itself, and typically moves a centre by 0.1 eV, or by 0.3 for an early metal's d and 0.7 for a metal's p."}, "notes": ["Our DFT code projects the states on free atoms' orbitals, made orthogonal by Löwdin's method, and our own script averages over energy, so counts and shares are approximate.", "A shell's centre is the mean energy of the middle 80% of its filled states, over all its element's atoms, and its marks are the means around their 10% and 90% points. Its count includes its share of the bonds, so a formally empty shell has one too.", "Energies are from the valence-band top, and states are counted down to −12 eV, or −17 for Pb 6s. A shell may have gaps between its marks, so its centre is a mean and needn't be a level. Weight in a distant band can pull a mark far out, and the centre too.", "The shares of the highest filled and the lowest empty state are means over any states that are degenerate with them. Those within 0.3 eV can differ, since a flatter band nearby can outweigh that state.", "The rest of the states lies in shells that aren't named, such as most elements' outer s, or in no orbital, as between the atoms.", "These states are calculated without spin–orbit coupling, which would split Pb 6p.", "The remaining notes are on the crystal's structure and ground state.", "The gap in r²SCAN+rVV10 is typically 20 to 30% too narrow, by our tests."], "caution": "Some of these results are doubtful; see the notes after them.", "structure": {"cell": {"a": 14.314, "b": 6.464, "c": 8.454, "beta": 121.34}, "sites": [["Pb", "4e", 0, 0.1003, 0.25], ["C", "8f", 0.2421, 0.2382, 0.91], ["O", "4e", 0, 0.481, 0.25], ["O", "8f", 0.0744, 0.2109, 0.0239], ["N", "8f", 0.1483, 0.1992, 0.753], ["N", "8f", 0.1708, 0.2026, 0.6185], ["N", "8f", 0.1789, 0.2428, 0.1317], ["N", "8f", 0.2252, 0.2623, 0.3148], ["H", "8f", 0.0179, 0.4258, 0.853]], "relaxed_in": "r²SCAN+rVV10", "starting_structure": "a measured one from the Crystallography Open Database"}, "values": {"filled_shells": {"Pb 6s": {"electrons_per_atom": 2.0, "centre_eV": -5.3, "lower_mark_eV": -8.0, "upper_mark_eV": -0.9}, "Pb 6p": {"electrons_per_atom": 0.9, "centre_eV": -3.82, "lower_mark_eV": -7.6, "upper_mark_eV": -1.4}, "C 2p": {"electrons_per_atom": 2.1, "centre_eV": -5.61, "lower_mark_eV": -10.3, "upper_mark_eV": -0.9}, "O 2p": {"electrons_per_atom": 4.7, "centre_eV": -3.53, "lower_mark_eV": -7.8, "upper_mark_eV": -0.5}, "N 2p": {"electrons_per_atom": 2.9, "centre_eV": -4.53, "lower_mark_eV": -9.5, "upper_mark_eV": -1.1}, "H 1s": {"electrons_per_atom": 0.4, "centre_eV": -7.11, "lower_mark_eV": -8.3, "upper_mark_eV": -4.1}}, "shares_within_0.3_eV_of_the_valence_band_top_percent": {"O 2p": 50, "N 2p": 32, "C 2p": 13, "Pb 6s": 3, "Pb 6p": 1, "the rest": 2}, "shares_within_0.3_eV_of_the_conduction_band_bottom_percent": {"N 2p": 58, "C 2p": 24, "O 2p": 8, "Pb 6p": 6, "H 1s": 1, "the rest": 4}, "shares_of_the_highest_filled_state_percent": {"O 2p": 52, "N 2p": 28, "C 2p": 13, "Pb 6s": 5, "the rest": 2}, "shares_of_the_lowest_empty_state_percent": {"N 2p": 57, "C 2p": 22, "O 2p": 10, "Pb 6p": 7, "the rest": 4}}, "ground_state": {"method": "r²SCAN+rVV10", "program": "our DFT code", "energy_above_hull_meV_per_atom": 492, "magnetic_order": "none"}, "notes_on_the_results": {"notes": ["What a shell has below the lowest energy that is counted, as in the 2s bands of N, O and F, is left out, so its count can be short. That limit may run through a band here, so the marks and centres of C 2p may depend on it."]}, "run_times": {"this_property": ["Our DFT code, r²SCAN+rVV10 single point with density of states (32 atoms, 5×5×5 k-mesh, 11×11×11 k-mesh for the density of states): 78 s on 16 vCPUs (AMD EPYC)."]}}